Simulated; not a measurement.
{"formula": "ScPt3", "space_group": "Pm-3m", "property": "Bader charges", "method": {"name": "r²SCAN, with Bader's analysis of the density", "program": "our DFT code", "known_error": "In our tests on over 100 crystals, our DFT code's and VASP's mean charges of an element differed by 0.01 e in the median, and by about 0.3 e at most, in perchlorates, where our DFT code's match a calculation with all the electrons."}, "notes": ["A Bader charge is not an oxidation state: in a salt it's usually smaller, and in an alloy it also counts how the atoms share the space.", "Our own script averages the atoms' charges, and gives any maximum of the density on a bond between two like atoms of a non-metal or metalloid to those atoms.", "Electrons between the atoms, as in an electride, count as an atom's unless the density has a maximum there.", "The values leave out spin–orbit coupling."], "structure": {"cell": {"a": 3.978}, "sites": [["Sc", "1a", 0, 0, 0], ["Pt", "3c", 0, 0.5, 0.5]], "relaxed_in": "r²SCAN", "starting_structure": "a measured one from the Crystallography Open Database"}, "values": {"mean_charges_e": {"Sc": 1.72, "Pt": -0.57}, "mean_basin_volumes_Å3": {"Sc": 9.1, "Pt": 17.9}}, "ground_state": {"method": "r²SCAN", "program": "our DFT code", "energy_above_hull_meV_per_atom": 0, "magnetic_order": "none"}, "run_times": {"this_property": ["Our DFT code, r²SCAN single point with Bader charges (4 atoms, 3,456 k-points): 5 s on 4 vCPUs (AMD EPYC)."]}}